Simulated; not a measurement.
{"formula": "Na3CeV2Se6", "space_group": "C2/m", "property": "relaxed structure and formation energy", "method": {"name": "r²SCAN", "program": "dft", "known_error": "On magnetic metals in our tests, it missed measured formation enthalpies by 0.08 eV per atom and volumes by 2% on average. Its competing phases and elements may have used any of our builds. Put on one zero, their energies agreed within 0.13 meV per atom in nine of ten, but about one magnetic run in fifty ended in another state."}, "notes": ["A learned potential took the relaxation's first steps, and DFT finished it. No distortion of lower symmetry was looked for, except any that an order of spins or orbitals brings, so the crystal may be unstable against one.", "The hull is built from a list of measured and predicted phases of these elements, in the same method. Most of those were relaxed by a learned potential and then loosely by DFT, which in a few left the potential's cell as it was.", "In our tests the cohesive energies of 22 transition metals missed by 0.4 eV per atom on average, and a compound carries its elements' errors in proportion.", "The states at the Fermi level are averaged over about 0.1 eV.", "A label such as Na1 counts that element's sites, in the structure's order.", "The formation energy is relative to bcc Na, fcc Ce, bcc V and trigonal Se.", "Our list of phases has no other structure of this formula, so none was compared.", "r²SCAN leaves the 4f electron of trivalent Ce at the Fermi level, which can make an insulator a metal. A partly filled 4f shell has several states in r²SCAN, and a calculation can end in one that is up to 0.1 eV per atom above the lowest.", "Without a U, r²SCAN can turn an insulating sulfide or selenide with moments into a metal, as r²SCAN did GaV₄S₈ in our tests, though most such metals had no gap in HSE06 either.", "r²SCAN can give a metal moments that are too large, or that the real one lacks, and can choose the wrong order.", "The moment on Ce is the spin alone, without the orbital moment, which opposes the spin and is usually larger."], "caution": "Some of these results are doubtful; see the notes after them.", "values": {"formation_energy_eV_per_atom": -1.407, "energy_above_hull_meV_per_atom": 20, "cohesive_energy_eV_per_atom": 4.05, "band_gap_eV": 0.0, "states_at_fermi_level_per_eV_per_atom": 0.44, "unenhanced_sommerfeld_coefficient_mJ_per_K2_per_mol_of_atoms": 1.03, "density_g_per_cm3": 4.75, "volume_Å3_per_atom": 22.87, "magnetic_order": "ferromagnetic", "kind_of_order_is_decided_in_this_method": false, "net_moment_μB_per_formula_unit": 5.0, "dimensions_of_bonding": 3, "is_polar": false, "nearest_neighbours_Å": {"V–Se": 2.64, "Ce–Se": 2.86, "Na–Se": 2.87}, "neighbours": {"Na1": "6 Se (2 at 2.87 and 4 at 3.05 Å) [NaSe₆ octahedron, angles 79 to 101°]", "Na2": "6 Se (2 at 2.90, 2 at 3.01 and 2 at 3.07 Å) [NaSe₆ octahedron, angles 78 to 103°]", "Ce": "6 Se at 2.86 Å [CeSe₆ octahedron, angles 85 to 95°]", "V": "6 Se at 2.64 Å [VSe₆ octahedron, angles 84 to 94°]", "Se1": "2 V at 2.64 Å, 1 Ce at 2.86 Å and 3 Na (1 at 2.87 and 2 at 3.01 Å)", "Se2": "2 V at 2.64 Å, 1 Ce at 2.86 Å and 3 Na (1 at 2.90, 1 at 3.05 and 1 at 3.07 Å)"}, "shortest_distances_of_other_pairs_Å": {"Na–Na": 3.76, "Ce–V": 3.9, "V–V": 3.9}, "lowest_mixture_of_other_formulas": [{"formula": "NaVSe2", "space_group": "C2/m", "share_of_atoms": 0.667, "formation_energy_eV_per_atom": -1.151, "structure_is_by_analogy": true}, {"formula": "NaCeSe2", "space_group": "R-3m", "share_of_atoms": 0.333, "formation_energy_eV_per_atom": -1.978, "structure_is_from": "the Materials Project"}], "energy_above_that_mixture_meV_per_atom": 20}, "structure": {"cell": {"a": 6.776, "b": 11.731, "c": 7.274, "beta": 108.31}, "sites": [["Na", "2a", 0, 0, 0], ["Na", "4g", 0, 0.3396, 0], ["Ce", "2d", 0, 0.5, 0.5], ["V", "4h", 0, 0.1674, 0.5], ["Se", "4i", 0.2128, 0, 0.7158], ["Se", "8j", 0.2469, 0.1793, 0.2827]], "relaxed_in": "r²SCAN", "before_relaxation": {"source": "a calculated one from the Alexandria database", "space_group": "C2/m", "cell": {"a": 6.754, "b": 11.713, "c": 7.351, "beta": 108.12}, "sites": [["Na", "2a", 0, 0, 0], ["Na", "4g", 0, 0.3405, 0], ["Ce", "2d", 0, 0.5, 0.5], ["V", "4h", 0, 0.168, 0.5], ["Se", "4i", 0.2094, 0, 0.7141], ["Se", "8j", 0.2462, 0.1812, 0.285]]}}, "notes_on_the_results": {"notes": ["Through its 6 Se, each Na shares edges with 6 Na, 2 Ce and 4 V, and corners with 2 Ce and 4 V. Through its 6 Se, Ce shares edges with 6 Na and 6 V, and corners with 6 Na. Through its 6 Se, V shares edges with 6 Na, 3 Ce and 3 V, and corners with 6 Na.", "The magnetic order is undecided, since the lowest states are too close to rank with confidence."]}, "run_times": {"relaxation_and_ground_state": ["The learned potential PET-OMat, first guess at the structure, which DFT may not use (12 atoms): 16 s on 4 vCPUs (Intel Xeon).", "r²SCAN single point (12 atoms, 36 k-points, spin-polarised): 48 s on 4 vCPUs (Intel Xeon).", "r²SCAN single point, 20 runs: from 10 s (12 atoms, 180 k-points, light settings) to 1.7 min (12 atoms, 384 k-points, spin-polarised) on 16 vCPUs (Intel Xeon), summing to 16 min.", "r²SCAN relaxation (12 atoms, 180 k-points, spin-polarised, 5 steps): 50 s on 16 vCPUs (Intel Xeon).", "r²SCAN single point, 2 runs (spin-polarised, light settings): 2.6 min (12 atoms, 180 k-points) and 7.6 min (24 atoms, 96 k-points) on 16 vCPUs (Intel Xeon).", "r²SCAN single point with band energies, 2 runs (12 atoms, 384 k-points, spin-polarised): 80 s (bands at 15 k-points) and 91 s (bands at 222 k-points) on 16 vCPUs (Intel Xeon).", "Together these used 8.0 vCPU-hours."]}}